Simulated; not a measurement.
{"formula": "Li8TaNb7O24", "space_group": "R3", "property": "electric field gradients and quadrupole couplings", "method": {"name": "r²SCAN", "program": "dft", "known_error": "In our tests on 74 crystals, 83 quadrupole couplings of various elements lay typically 10% from the measured ones, and within 25% four times in five, though small ones can be far off."}, "notes": ["The gradients are for atoms at rest. Vzz is the tensor's principal value of largest size. A coupling is the size of eQVzz/h, for the isotope's tabulated quadrupole moment Q (Stone, IAEA, INDC(NDS)-0833, 2021). A site's number counts its element's sites in the structure's order.", "Spin–orbit coupling is left out, which can move the gradients at and beside Ta. In our tests it moved some heavy elements' by next to nothing, and Bi's in Bi₂Se₃ by over half.", "The remaining notes are on the crystal's structure and ground state.", "In a wide-gap oxide of Ti, V, Nb, Ta, Mo or W, the gap in r²SCAN is typically 0 to 15% below the measured edge of absorption, by our tests."], "caution": "Some of these results are doubtful; see the notes after them.", "values": {"sites": {"Li1": {"Vzz_1e21_V_per_m2": 0.072, "asymmetry": 0.0, "isotope": "7Li", "quadrupole_coupling_size_MHz": 0.07, "highest_NQR_line_MHz": 0.035}, "Li2": {"Vzz_1e21_V_per_m2": 0.056, "asymmetry": 0.0, "isotope": "7Li", "quadrupole_coupling_size_MHz": 0.055, "highest_NQR_line_MHz": 0.027}, "Li3": {"Vzz_1e21_V_per_m2": 0.058, "asymmetry": 0.07, "isotope": "7Li", "quadrupole_coupling_size_MHz": 0.056, "highest_NQR_line_MHz": 0.028}, "Li4": {"Vzz_1e21_V_per_m2": 0.061, "asymmetry": 0.13, "isotope": "7Li", "quadrupole_coupling_size_MHz": 0.059, "highest_NQR_line_MHz": 0.029}, "Ta": {"Vzz_1e21_V_per_m2": 6.59, "asymmetry": 0.0, "isotope": "181Ta", "quadrupole_coupling_size_MHz": 505, "highest_NQR_line_MHz": 108}, "Nb1": {"Vzz_1e21_V_per_m2": 3.21, "asymmetry": 0.0, "Vzz_axis": "along c", "isotope": "93Nb", "quadrupole_coupling_size_MHz": 24.8, "highest_NQR_line_MHz": 4.14}, "Nb2": {"Vzz_1e21_V_per_m2": 2.92, "asymmetry": 0.11, "Vzz_axis": "at 57° to its shortest bond (to O)", "isotope": "93Nb", "quadrupole_coupling_size_MHz": 22.6, "highest_NQR_line_MHz": 3.76}, "Nb3": {"Vzz_1e21_V_per_m2": 3.29, "asymmetry": 0.05, "Vzz_axis": "along c", "isotope": "93Nb", "quadrupole_coupling_size_MHz": 25.4, "highest_NQR_line_MHz": 4.24}, "O1": {"Vzz_1e21_V_per_m2": 2.04, "asymmetry": 0.9, "isotope": "17O", "quadrupole_coupling_size_MHz": 1.26, "highest_NQR_line_MHz": 0.339}, "O2": {"Vzz_1e21_V_per_m2": 1.97, "asymmetry": 0.93, "isotope": "17O", "quadrupole_coupling_size_MHz": 1.22, "highest_NQR_line_MHz": 0.326}, "O3": {"Vzz_1e21_V_per_m2": -1.96, "asymmetry": 1.0, "isotope": "17O", "quadrupole_coupling_size_MHz": 1.21, "highest_NQR_line_MHz": 0.321}, "O4": {"Vzz_1e21_V_per_m2": 2.13, "asymmetry": 0.74, "isotope": "17O", "quadrupole_coupling_size_MHz": 1.32, "highest_NQR_line_MHz": 0.365}, "O5": {"Vzz_1e21_V_per_m2": 1.93, "asymmetry": 0.93, "isotope": "17O", "quadrupole_coupling_size_MHz": 1.2, "highest_NQR_line_MHz": 0.32}, "O6": {"Vzz_1e21_V_per_m2": 2.0, "asymmetry": 0.9, "isotope": "17O", "quadrupole_coupling_size_MHz": 1.24, "highest_NQR_line_MHz": 0.332}, "O7": {"Vzz_1e21_V_per_m2": 2.24, "asymmetry": 0.78, "isotope": "17O", "quadrupole_coupling_size_MHz": 1.39, "highest_NQR_line_MHz": 0.381}, "O8": {"Vzz_1e21_V_per_m2": 2.05, "asymmetry": 0.91, "isotope": "17O", "quadrupole_coupling_size_MHz": 1.27, "highest_NQR_line_MHz": 0.34}}}, "structure": {"cell": {"a": 10.274, "c": 13.874}, "sites": [["Li", "3a", 0, 0, 0], ["Li", "3a", 0, 0, 0.4978], ["Li", "9b", 0.0001, 0.4999, 0.4984], ["Li", "9b", 0.1666, 0.8326, 0.3323], ["Ta", "3a", 0, 0, 0.7836], ["Nb", "3a", 0, 0, 0.2802], ["Nb", "9b", 0.0021, 0.5017, 0.281], ["Nb", "9b", 0.1666, 0.8334, 0.1135], ["O", "9b", 0.0222, 0.1717, 0.2171], ["O", "9b", 0.022, 0.3508, 0.7168], ["O", "9b", 0.0225, 0.6721, 0.2174], ["O", "9b", 0.0237, 0.8515, 0.7173], ["O", "9b", 0.1494, 0.4777, 0.217], ["O", "9b", 0.1497, 0.6719, 0.7173], ["O", "9b", 0.1616, 0.0185, 0.8834], ["O", "9b", 0.1615, 0.1445, 0.3839]], "relaxed_in": "r²SCAN", "starting_structure": "an ordered model of a disordered alloy, made by putting other elements into a structure from the Materials Project or the Crystallography Open Database and relaxing it with the learned potential PET-OMat"}, "ground_state": {"method": "r²SCAN", "program": "dft", "energy_above_hull_meV_per_atom": 0, "magnetic_order": "none"}, "notes_on_the_results": {"notes": ["By Löwdin's projections, Nb1's d orbitals hold 3.04 electrons, and dxy + dx²−y² − (dxz + dyz)/2 − dz² is +0.03, with z along the axis of Vzz; Nb2's d orbitals hold 3.04 electrons, and dxy + dx²−y² − (dxz + dyz)/2 − dz² is +0.02, with z along the axis of Vzz; Nb3's d orbitals hold 3.04 electrons, and dxy + dx²−y² − (dxz + dyz)/2 − dz² is +0.03, with z along the axis of Vzz. These counts move charge from anions to cations, so they compare only between sites with like neighbours, and to about 0.03 electron. A positive imbalance makes Vzz more positive, but uneven p orbitals, which aren't counted, often outweigh it.", "Where the asymmetry is near 1, Vzz's sign and axis say little."]}, "run_times": {"this_property": ["r²SCAN single point with electric field gradients (40 atoms, 108 k-points): 17 s on 16 vCPUs (AMD EPYC).", "r²SCAN single point (40 atoms, 108 k-points): 23 s on 16 vCPUs (AMD EPYC).", "Together these used 11 vCPU-minutes."]}}